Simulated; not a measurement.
{"formula": "La2Au3Ga", "space_group": "Imm2", "property": "Bader charges", "method": {"name": "r²SCAN, with Bader's analysis of the density", "program": "our DFT code", "known_error": "In our tests on over 100 crystals, our DFT code's and VASP's mean charges of an element differed by 0.01 e in the median, and by about 0.3 e at most, in perchlorates, where our DFT code's match a calculation with all the electrons."}, "notes": ["Sites are numbered by element in the order of the structure's list, and are given only where an element's atoms differ by 0.05 e or more.", "A Bader charge is not an oxidation state: in a salt it's usually smaller, and in an alloy it also counts how the atoms share the space.", "Our own script averages the atoms' charges, and gives any maximum of the density on a bond between two like atoms of a non-metal or metalloid to those atoms.", "Electrons between the atoms, as in an electride, count as an atom's unless the density has a maximum there.", "The values leave out spin–orbit coupling."], "values": {"mean_charges_e": {"La": 1.63, "Au": -1.05, "Ga": -0.13}, "charges_of_unlike_sites_e": {"Au1": -0.91, "Au2": -1.2, "Au3": -1.03}, "mean_basin_volumes_Å3": {"La": 22.9, "Au": 27.8, "Ga": 20.1}}, "structure": {"cell": {"a": 4.073, "b": 4.347, "c": 16.851}, "sites": [["La", "2a", 0, 0, 0], ["La", "2b", 0, 0.5, 0.2479], ["Au", "2a", 0, 0, 0.4234], ["Au", "2a", 0, 0, 0.5871], ["Au", "2b", 0, 0.5, 0.8148], ["Ga", "2b", 0, 0.5, 0.6606]], "relaxed_in": "r²SCAN", "starting_structure": "a calculated one from the Alexandria database"}, "ground_state": {"method": "r²SCAN", "program": "our DFT code", "energy_above_hull_meV_per_atom": 66, "magnetic_order": "none"}, "notes_on_the_results": {"notes": ["The remaining notes are on the crystal's structure and ground state.", "Another structure of this formula, one from Alexandria in space group Pmm2, lies 66 meV per atom below the crystal."]}, "run_times": {"this_property": ["Our DFT code, r²SCAN single point with Bader charges (6 atoms, 576 k-points): 45 s on 4 vCPUs (Intel Xeon)."]}}